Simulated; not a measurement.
{"material": "ZrNBr on BiITe", "family": "stacked monolayers of unlike semiconductors", "design": {"first": "BiITe", "second": "ZrNBr"}, "what": "The band offsets of one monolayer on another. The barrier for an electron is the second sheet's conduction edge less the first's, and for a hole the first's valence edge less the second's. Where a sheet's two faces are of different elements, the one named last faces the other sheet. A polar sheet's free structure may be given either way up. No sheet's stability was tested. Structures are Cartesian, in Å.", "method": "The programs are VASP 6.6.1 (our patched build r9) and our DFT code, both without spin polarisation. Each free sheet is relaxed in r²SCAN+rVV10 in VASP, within its structure type, after a rough relaxation in PBEsol. Its band edges against the vacuum are from HSE06 in VASP, plus a shift by spin–orbit coupling. Its r²SCAN edges, which are given for comparison, are also VASP's, without the coupling. For BiITe, the spin–orbit shift is the difference between HSE06's bands with and without the coupling, in our DFT code. That sheet's bands are then interpolated onto a finer k-mesh, with the help of r²SCAN's bands with the coupling, also from our DFT code. The rise in the vacuum level across BiITe is from HSE06 in VASP, plus what the coupling adds to it in our DFT code's HSE06. For ZrNBr, the spin–orbit shift is from r²SCAN in VASP. A slightly strained common cell gives the spacing, the binding and the dipole that joining makes, which is added to the offsets. The stack is relaxed in r²SCAN+rVV10 in VASP, with no dipole correction. Its binding and dipole are from single points in r²SCAN+rVV10 in our DFT code, with a dipole correction and without spin–orbit coupling. The common cell stands for a twisted or incommensurate stack, on which the spacing and binding depend. The sheets' mixing of states and screening of each other are left out, as are excitons, and an alloy is one ordered cell. The check against measurements used only VASP, with spin–orbit shifts from r²SCAN, so the steps in our DFT code are untested against measurement.", "check_against_measurements": {"summary": "No barrier for electrons was scored against a measurement in this family. Five between dichalcogenides of Mo, W or Pt were missed by 0.07 eV on average (Baranowski 2017, Li 2021, Catanzaro 2023, Zhao 2024, Zhang 2025). The one that was found for another sheet, from MoS₂ into BN, is converted from two measurements for holes that disagree (Xing 2020, Huberich 2026), and the calculation is 1.3 eV under their mean. The barrier for holes failed its check, mostly through doubtful measurements that it missed by up to 2.8 eV, as from WSe₂ into SnS₂ (Zribi 2019). It was 0.4 to 0.5 eV too small into BN from three dichalcogenides (Ulstrup 2019, Sushko 2020, Magorrian 2022), and 0.4 too large from MoSe₂ into PbI₂ (Xiao 2020). From WS₂ into GaS it is 0.97 eV, against 0.58 for stoichiometric GaS and 0.92 for a sulphur-poor film (Lu 2021). The least change below is a guess from those misses. No binding energy was checked.", "properties": {"barrier for electrons": {"bar": "unchecked", "least_change_taken_as_resolved": "0.6 eV"}}, "failed": {"barrier for holes": "an error in a change of 1.12 eV, against a bar of 0.35 and 1.07 for predicting no change, mostly through three doubtful measurements among nine"}}, "caution": "Some of these results are doubtful; see the notes after them.", "first": {"name": "BiITe", "formula": "BiTeI", "structure_type": "octahedra, like CdI₂", "edges_against_the_facing_vacuum_eV": {"r2SCAN": {"valence": -5.803, "conduction": -3.918}, "HSE06": {"valence": -5.993, "conduction": -3.869}, "HSE06_with_spin_orbit_shift": {"valence": -5.725, "conduction": -4.751}}, "edges_in_this_cell's_zone": ["0.24 Å⁻¹ from Γ", "0.07 Å⁻¹ from Γ"], "gap_eV": 0.974, "least_direct_gap_eV": 1.144, "vacuum_rise_from_far_to_facing_side_eV": -0.572, "before_relaxing": {"symbols": ["I", "Bi", "Te"], "cell": [[4.3043, 0.0, 0.0], [-2.15215, 3.727633, 0.0], [0.0, 0.0, 17.378938]], "positions": [[0.0, 2.485089, 7.0], [0.0, 0.0, 8.698362], [2.15215, 1.242544, 10.378938]]}, "relaxed": {"symbols": ["I", "Bi", "Te"], "cell": [[4.355657, 0.0, 0.0], [-2.177829, 3.77211, 0.0], [0.0, 0.0, 17.788384]], "positions": [[-0.0, 2.51474, 7.0], [-0.0, 0.0, 9.077752], [2.177829, 1.25737, 10.788384]]}}, "second": {"name": "ZrNBr", "formula": "ZrNBr", "structure_type": "like β-ZrNCl", "edges_against_the_facing_vacuum_eV": {"r2SCAN": {"valence": -6.582, "conduction": -4.626}, "HSE06": {"valence": -6.989, "conduction": -4.391}, "HSE06_with_spin_orbit_shift": {"valence": -6.968, "conduction": -4.389}}, "edges_in_this_cell's_zone": ["0.15 Å⁻¹ from Γ", "K"], "gap_eV": 2.579, "least_direct_gap_eV": 3.064, "vacuum_rise_from_far_to_facing_side_eV": -0.0, "before_relaxing": {"symbols": ["Br", "Zr", "N", "N", "Zr", "Br"], "cell": [[3.62, 0.0, 0.0], [-1.81, 3.135012, 0.0], [0.0, 0.0, 20.678366]], "positions": [[1.81, 1.045004, 7.0], [0.0, 0.0, 9.039183], [-0.0, 2.090008, 9.489183], [0.0, 0.0, 11.189183], [-0.0, 2.090008, 11.639183], [1.81, 1.045004, 13.678366]]}, "relaxed": {"symbols": ["Br", "Zr", "N", "N", "Zr", "Br"], "cell": [[3.643729, 0.0, 0.0], [-1.821864, 3.155562, 0.0], [0.0, 0.0, 20.557215]], "positions": [[1.821864, 1.051854, 7.0], [0.0, -0.0, 8.977796], [0.0, 2.103708, 9.415787], [0.0, -0.0, 11.141428], [0.0, 2.103708, 11.579419], [1.821864, 1.051854, 13.557215]]}}, "alignment": "type I, with both carriers lowest in BiITe", "barriers_from_first_into_second_eV": {"electron": 0.308, "hole": 1.297}, "stack": {"principal_strains": [[-0.0169, -0.0169], [0.0178, 0.0178]], "spacing_A": 3.658, "rigid_binding_meV_per_A2": 11.83, "rise_of_second_sheet_by_the_dipole_eV": -0.054, "before_relaxing": {"symbols": ["I", "Bi", "Te", "I", "Bi", "Te", "I", "Bi", "Te", "Br", "Zr", "N", "N", "Zr", "Br", "Br", "Zr", "N", "N", "Zr", "Br", "Br", "Zr", "N", "N", "Zr", "Br", "Br", "Zr", "N", "N", "Zr", "Br"], "cell": [[7.41695, 0.0, 0.0], [3.708474, 6.423268, 0.0], [0.0, 0.0, 27.810599]], "positions": [[6.180791, 2.141089, 7.0], [7.416949, 4.282178, 9.077752], [4.944632, 4.282179, 10.788384], [2.472316, 0.0, 7.0], [3.708475, 2.141089, 9.077752], [1.236158, 2.14109, 10.788384], [2.472316, 4.282179, 7.0], [0.0, 0.0, 9.077752], [4.944632, 0.0, 10.788384], [2.164238, 1.240545, 20.810599], [2.164237, 3.381634, 18.832803], [4.018475, 2.311089, 18.394812], [2.164237, 3.381634, 16.669171], [4.018475, 2.311089, 16.23118], [2.164238, 1.240545, 14.253384], [5.872712, 1.240545, 20.810599], [5.872712, 3.381634, 18.832803], [7.72695, 2.311089, 18.394812], [5.872712, 3.381634, 16.669171], [7.72695, 2.311089, 16.23118], [5.872712, 1.240545, 14.253384], [4.018475, 4.452179, 20.810599], [0.31, 0.17, 18.832803], [5.872712, 5.522723, 18.394812], [0.31, 0.17, 16.669171], [5.872712, 5.522723, 16.23118], [4.018475, 4.452179, 14.253384], [7.72695, 4.452179, 20.810599], [4.018475, 0.17, 18.832803], [9.581187, 5.522723, 18.394812], [4.018475, 0.17, 16.669171], [9.581187, 5.522723, 16.23118], [7.72695, 4.452179, 14.253384]]}, "relaxed": {"symbols": ["I", "Bi", "Te", "I", "Bi", "Te", "I", "Bi", "Te", "Br", "Zr", "N", "N", "Zr", "Br", "Br", "Zr", "N", "N", "Zr", "Br", "Br", "Zr", "N", "N", "Zr", "Br", "Br", "Zr", "N", "N", "Zr", "Br"], "cell": [[7.41695, 0.0, 0.0], [3.708474, 6.423268, 0.0], [0.0, 0.0, 27.990911]], "positions": [[6.17925, 2.139265, 7.000994], [7.418355, 4.283281, 9.113623], [4.954483, 4.281288, 10.859344], [2.470498, 0.003257, 7.000327], [3.708233, 2.140379, 9.115794], [8.647112, 2.147757, 10.866254], [9.892995, 4.28268, 7.0], [-0.000985, 0.001508, 9.118264], [4.941153, -0.004103, 10.869933], [2.163629, 1.24058, 20.990891], [2.16288, 3.38102, 19.036317], [4.018212, 2.310304, 18.613796], [2.162752, 3.380696, 16.902131], [4.019396, 2.310713, 16.482433], [2.171225, 1.23364, 14.526105], [5.872026, 1.240353, 20.990876], [5.872281, 3.381097, 19.036213], [7.726016, 2.310571, 18.61403], [5.873636, 3.382264, 16.901757], [7.727542, 2.311023, 16.480169], [5.878046, 1.247416, 14.52038], [4.018163, 4.452069, 20.990911], [0.309031, 0.169675, 19.036242], [5.872927, 5.522491, 18.61371], [0.310558, 0.17115, 16.90216], [5.873762, 5.52269, 16.48134], [4.007412, 4.454571, 14.535088], [7.72641, 4.452209, 20.990808], [4.018094, 0.169069, 19.0363], [9.581646, 5.52158, 18.613802], [4.02046, 0.168944, 16.90181], [9.581762, 5.522576, 16.481018], [7.725453, 4.450471, 14.512589]]}}, "notes_on_the_results": {"warnings": ["One barrier is too near zero for this method to settle the type of alignment."]}, "run_times": ["HSE06 bands of a free sheet in our DFT code, on 12×12 k-points (3 atoms): 35 s on 16 vCPUs (Intel Xeon).", "HSE06 bands of a free sheet with spin–orbit coupling in our DFT code, on 12×12 k-points (3 atoms): 598 s on 16 vCPUs (Intel Xeon).", "r²SCAN bands of a free sheet with spin–orbit coupling in our DFT code, on 24×24 k-points (3 atoms): 79 s on 16 vCPUs (Intel Xeon).", "single point in r²SCAN+rVV10, in our DFT code, 3 runs (9 to 33 atoms): 9 to 32 s each on 8 vCPUs (AMD EPYC)."]}